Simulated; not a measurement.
{"formula": "Ag3CuS2", "space_group": "R-3m", "property": "effective masses", "method": {"name": "r²SCAN+rVV10 without spin–orbit coupling or phonons, as the bare bands' conductivity masses, averaged over each edge's carriers at 300 K", "program": "The DFT code and BoltzTraP2 26.3.1", "known_error": "In our tests against HSE06 with spin–orbit coupling, r²SCAN's mean masses were 8% off for the electrons of 12 semiconductors and 13% off for the holes of nine, which were mostly too light."}, "notes": ["A carrier's mass is the harmonic mean over directions.", "The distance to the next band is the least at one k-point, among the states within 0.1 eV of the edge.", "Spin–orbit coupling splits a degenerate valence top, and can make the holes' density-of-states mass lighter.", "The remaining notes are on the crystal's structure and ground state.", "r²SCAN+rVV10 puts Cu's and Ag's filled d levels too high, so such a compound's gap is typically 0.6 to 1.1 eV too narrow, and can close."], "caution": "The crystal's structure or ground state is in some doubt; see the notes after the results.", "structure": {"cell": {"a": 7.839, "c": 8.024}, "sites": [["Ag", "9d", 0.5, 0, 0.5], ["Cu", "3b", 0, 0, 0.5], ["S", "6c", 0, 0, 0.2387]], "relaxed_in": "r²SCAN+rVV10", "starting_structure": "a calculated one from the Alexandria database"}, "values": {"electron_mass_mₑ": 0.41, "electron_masses_by_direction_mₑ": {"in the ab plane": 0.37, "along c": 0.55}, "electron_density_of_states_mass_mₑ": 0.42, "effective_density_of_conduction_states_at_300_K_per_cm3": 6.7e+18, "conduction_bottom_at": "Γ", "distance_to_the_next_conduction_band_eV": 0.41, "hole_mass_mₑ": 0.75, "hole_masses_by_direction_mₑ": {"in the ab plane": 1.6, "along c": 0.37}, "hole_density_of_states_mass_mₑ": 2.2, "effective_density_of_valence_states_at_300_K_per_cm3": 8.2e+19, "valence_top_at": "Γ", "distance_to_the_next_valence_band_eV": 0.0}, "ground_state": {"method": "r²SCAN+rVV10", "program": "dft", "energy_above_hull_meV_per_atom": 114, "magnetic_order": "none"}, "notes_on_the_results": {"notes": ["Two bands meet at the valence top, to within 5 meV.", "The remaining notes are on the crystal's structure and ground state.", "Another structure of this formula, one from the Materials Project in space group I4_1/a, lies 95 meV per atom below the crystal."]}, "run_times": {"this_property": ["r²SCAN+rVV10 single point with band energies, 2 runs (6 atoms, 80 k-points): 9 s (bands at 58 k-points) and 15 s (bands at 142 k-points) on 4 vCPUs (AMD EPYC).", "r²SCAN+rVV10 single point with band energies, 4 runs (6 atoms, 80 k-points): from 5 s (bands at 262 k-points) to 14 s (bands at 253 k-points) on 16 vCPUs (AMD EPYC), summing to 37 s.", "BoltzTraP2, band interpolation and Boltzmann transport (6 atoms, 6 bands, 691 irreducible k-points): 36 s on 4 vCPUs (AMD EPYC).", "Together these used 14 vCPU-minutes."]}}